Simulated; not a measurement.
{"title": "H* + Br* → HBr(g), at neighbouring atoms of two dimers in one row (Ge–H and Sn–Br) on otherwise H-covered Ge(001)-2×1", "sort": "recombinative desorption", "process": "epitaxy on Ge from the vapour, or its doping, pretreatment or contamination", "equation": "H* + Br* → HBr(g)", "surface": "H-covered Ge(001)-2×1: rows of dimers, eight to a cell. Each dangling bond bears H, except at the reacting site. The site is neighbouring atoms of two dimers in one row (Ge and Sn), of which the first bears H and the second Br. In the equation, * marks a group on the surface.", "series": [{"series": "recombinative desorption, as the reaction changes (crystal: Ge; face: (001)-2×1; cover of the other sites: H; site: neighbouring atoms of two dimers in one row; site's atoms: Ge and Sn)", "what_changes": "the reaction", "here": "H* + Br* → HBr(g), at neighbouring atoms of two dimers in one row (Ge–H and Sn–Br)"}, {"series": "recombinative desorption, as the site changes (reaction: H* + Br* → HBr(g); crystal: Ge; face: (001)-2×1; cover of the other sites: H; site's atoms: Ge and Sn)", "what_changes": "the site", "here": "at neighbouring atoms of two dimers in one row (Ge–H and Sn–Br)"}, {"series": "recombinative desorption, as the cover of the other sites changes (reaction: H* + Br* → HBr(g); crystal: Ge; face: (001)-2×1; at neighbouring atoms of two dimers in one row (Ge–H and Sn–Br))", "what_changes": "the cover of the other sites", "here": "H"}], "method": {"slab": "The slab has 7 atomic layers, and was built at the bulk's r²SCAN+rVV10 lattice constants. Its lowest two layers are held, as is the underside's ending of H. The top's reconstruction and cover were chosen, and weren't tested against others. For this record DFT relaxed all but the 64 held atoms of the slab's 160 (SnGe₁₁₁H₄₇Br), in a periodic cell of 16.00 by 16.00 Å at 90° (2.56 nm²) that is 25 Å high.", "dft": "Plane-wave PAW DFT in our DFT code, with a cutoff of 510 eV (around which the plane waves fade out), the single k-point (0.25, 0.25), Gaussian smearing of 0.02 eV and a dipole correction. Each gas is one molecule in a box, at the same cutoff. Structures were converged on r²SCAN+rVV10's own forces, to 0.03 eV/Å unless a doubt says otherwise, by our optimiser, in which a learned potential only chooses the next point. Each energy is then a single point with a search for lower electronic states, magnetic ones included. The values in HSE06-D3(BJ), rev-vdW-DF2 and RPBE are such single points on r²SCAN+rVV10's structures, and not those methods' own minima or saddles. RPBE has no dispersion term, so can put a state that dispersion binds, as it does a large adsorbed molecule, far too high.", "search": "Paths were searched with the potential PET-MAD (PET-MAD-S 1.6, learned from r²SCAN without spin), with D3(BJ) added. From 1 choice of reacting atoms it relaxed 95 poses with the bonds half made, tried to climb from 1 of them to saddles, and drove the bonds from 10 other starts, and found 11 paths, repeats included. One of the lowest paths was then tried in DFT. A lower path, or another reaction altogether, may exist.", "clusters": "A value “on a cluster” is the slab's in HSE06-D3(BJ), plus the named method's less HSE06-D3(BJ)'s on H15BrGe8Sn, which is cut from each structure around the reacting atoms, with H on its 12 cut bonds. A gas is its own cluster. Those runs are our DFT code's, all-electron and scalar-relativistic, with the functionals in x2c-TZVPPall with added diffuse functions, and with no counterpoise correction. Whatever the cluster leaves out, such as most of a molecule's binding by dispersion, stays the hybrid's. As a test of the cut, the change from r²SCAN+rVV10 to HSE06-D3(BJ) in the reaction energy differs by 0.02 eV between cluster and slab, or 1% of that value.", "zero_point_terms": "They are harmonic, from the vibrations of 11 atoms at and around the reacting bonds, with all the others held. Each is for r²SCAN+rVV10's own states, and needn't suit a method whose value is between others."}, "known_errors": ["This sort of step missed our check against measurements. Against 6 measured barriers to the desorption of H₂ from Si, Ge and diamond, and of HCl and HBr from Ge, with zero-point terms added and the lowest of our mechanisms for each, r²SCAN+rVV10 was off by 0.33 eV on average (15% of their mean size), and too high in 4. On the same structures the error was 0.34 eV (15%) in HSE06-D3(BJ), 0.43 eV (19%) in rev-vdW-DF2, 0.49 eV (21%) in RPBE. Of 8 differences over 0.3 eV between those cases, r²SCAN+rVV10 had the right sign in 8, and was off by 0.63 eV (39%) on average. Most of the references rest on desorption peaks with an assumed prefactor, and are uncertain by about 15%. The largest misses, on diamond, are each for one mechanism. ", "In 94 random steps of this kind, a second search with two to four times the tries found a path more than 0.1 eV lower, or one with no barrier, in 6, where barriers averaged 1.0 eV. Six slower ones hadn't ended, and neither search can find a mechanism that wasn't among its routes.", "On our structures, mostly of non-metals, VASP's single points repeated 133 of r²SCAN+rVV10's barriers to 0.008 eV on average (1% of their mean size), and 159 reaction energies to 0.012 eV (1%). A finer k-mesh moved such values by under 0.01 eV on average (under 1%), and by 0.17 eV at most.", "Energies are electronic ones, extrapolated to no smearing, with no zero-point, thermal or entropy terms and no spin–orbit coupling. They hold for this slab and coverage, and the slab's size wasn't varied for this case."], "reacting_bonds": {"site_and_mechanism": "the two groups join and leave", "bonds_to_form": ["H159–Br160"], "bonds_to_break": ["Ge11–H159"], "bonds_free_to_break_or_stay": ["Sn15–Br160"]}, "outcome": "No saddle was found. The path rose to a shallow minimum 2.14 eV above its start. So as far as it was followed, the step needs only the rise to the products apart. The rest of the way to the gas wasn't calculated.", "values": [{"quantity": "rise with no saddle", "definition": "The energy of the products apart less that of the surface before the step. r²SCAN+rVV10 found no saddle on the way. The other methods didn't test for one.", "eV": {"r²SCAN+rVV10": 2.36, "HSE06-D3(BJ)": 2.39, "rev-vdW-DF2": 1.9, "RPBE": 1.64, "ωB97M-V on a cluster": 2.47}, "agreement": "The slab's 3 methods with dispersion span 0.49 eV, or 21% of r²SCAN+rVV10's value.", "zero_point_term_to_add_eV": {"r²SCAN+rVV10": -0.07}}, {"quantity": "largest rise", "definition": "Each method's own largest rise from one state to a later one, between the reactants and the products, among the states that it calculated. In r²SCAN+rVV10 it's from the surface before the step to the products apart.", "eV": {"r²SCAN+rVV10": 2.36, "HSE06-D3(BJ)": 2.39, "rev-vdW-DF2": 1.9, "RPBE": 1.94, "ωB97M-V on a cluster": 2.47}, "agreement": "The slab's 3 methods with dispersion span 0.49 eV, or 21% of r²SCAN+rVV10's value.", "zero_point_term_to_add_eV": {"r²SCAN+rVV10": -0.07}}, {"quantity": "reaction energy", "definition": "The energy of the products apart less that of the surface before the step. It's negative where the step releases energy. The surface after is the lowest of 3 relaxed forms.", "eV": {"r²SCAN+rVV10": 2.36, "HSE06-D3(BJ)": 2.39, "rev-vdW-DF2": 1.9, "RPBE": 1.64, "ωB97M-V on a cluster": 2.47}, "agreement": "The slab's 3 methods with dispersion agree on the sign, and span 0.49 eV, or 21% of r²SCAN+rVV10's value. RPBE, without dispersion, has the same sign as r²SCAN+rVV10.", "zero_point_term_to_add_eV": {"r²SCAN+rVV10": -0.07}}, {"quantity": "reaction energy before anything leaves", "definition": "The energy of the path's end less that of the surface before the step.", "eV": {"r²SCAN+rVV10": 2.14, "HSE06-D3(BJ)": 2.16, "rev-vdW-DF2": 1.89, "RPBE": 1.94, "ωB97M-V on a cluster": null}, "agreement": "The slab's 3 methods with dispersion agree on the sign, and span 0.27 eV, or 13% of r²SCAN+rVV10's value. RPBE, without dispersion, has the same sign as r²SCAN+rVV10.", "zero_point_term_to_add_eV": {"r²SCAN+rVV10": -0.06}}, {"quantity": "desorption energy of what leaves", "definition": "The energy of the products apart less that of the path's end. It includes the surface's relaxation afterwards, and no barrier to it was searched for.", "eV": {"r²SCAN+rVV10": 0.22, "HSE06-D3(BJ)": 0.23, "rev-vdW-DF2": 0.01, "RPBE": -0.3, "ωB97M-V on a cluster": null}, "agreement": "The slab's 3 methods with dispersion agree on the sign, and span 0.22 eV, or 100% of r²SCAN+rVV10's value. RPBE, without dispersion, has the opposite sign to r²SCAN+rVV10.", "zero_point_term_to_add_eV": {"r²SCAN+rVV10": -0.01}}], "notes": ["ωB97M-V on a cluster gave no energy for the path's end. A closed shell or a doublet on the cluster can't stand for the slab's spin."], "states": {"about": "All of these are r²SCAN+rVV10's, unless a key names another method. An atom's number is its place in the cell, and a bonded neighbour is any atom within about 1.3 times the sum of the covalent radii, which at a saddle can be a mere contact. Energies count from the surface before the step, with any arriving gas far away. Stiff vibrations are the harmonic ones above 1300 cm⁻¹, of the atoms around the reacting bonds alone. Bader's charges are left out where their basins were doubtful, and on a slab with covalent bonds between like atoms, where their signs can mislead. Löwdin's are on another scale, and are too positive by the electrons that their orbitals miss, as their mean shows. Atoms' moments are Hirshfeld's. A slab's gap and edges are those of the whole thin slab at its k-points, surface states and underside included, so they aren't the material's own. Those points omit Γ, so they can overstate even the slab's gap, and serve only to compare states. Where a molecule has no bound empty level, its LUMO is a state of its box. The dipole is the whole cell's, and is positive where its positive end is on top.", "in_order": [{"state": "the surface before the step", "is": "a minimum", "energy_eV": 0.0, "lengths_Å": {"H159–Br160": 4.18, "Ge11–H159": 1.54, "Sn15–Br160": 2.52}, "stiff_vibrations_per_cm": [2055, 2063, 2066], "bonded_neighbours_Å": {"Ge11": "H159 1.54, Ge27 2.43, Ge23 2.43, Ge12 2.50", "Sn15": "Br160 2.52, Ge31 2.61, Ge27 2.61, Ge16 2.67", "H159": "Ge11 1.54", "Br160": "Sn15 2.52"}, "loewdin_charges_e": {"Ge11": 0.1, "Sn15": 0.49, "H159": -0.01, "Br160": -0.29, "mean of all atoms": 0.03}, "gap_eV": {"r²SCAN+rVV10": 1.78, "HSE06-D3(BJ)": 2.17}, "band_edges_from_the_vacuum_eV": {"r²SCAN+rVV10": {"highest_filled": -5.3, "lowest_empty": -3.52}, "HSE06-D3(BJ)": {"highest_filled": -5.48, "lowest_empty": -3.31}}, "dipole_e_Å": -0.08}, {"state": "the path's start", "is": "a minimum", "energy_eV": 0.0, "lengths_Å": {"H159–Br160": 4.18, "Ge11–H159": 1.54, "Sn15–Br160": 2.52}}, {"state": "the path's end", "is": "a minimum", "energy_eV": 2.14, "lengths_Å": {"H159–Br160": 1.5, "Ge11–H159": 2.15, "Sn15–Br160": 3.96}, "stiff_vibrations_per_cm": [1699, 2048, 2052], "bonded_neighbours_Å": {"Ge11": "Ge27 2.43, Ge23 2.44, Ge12 2.51", "Sn15": "Ge27 2.63, Ge31 2.64, Ge16 2.71", "H159": "Br160 1.50", "Br160": "H159 1.50"}, "loewdin_charges_e": {"Ge11": 0.01, "Sn15": 0.23, "H159": 0.13, "Br160": -0.18, "mean of all atoms": 0.03}, "moments_muB": {"cell": 0.0, "Sn15": -0.47, "Ge11": 0.37}, "gap_eV": {"r²SCAN+rVV10": 0.67, "HSE06-D3(BJ)": 0.95}, "dipole_e_Å": -0.01}, {"state": "the surface after the step", "is": "a minimum", "stiff_vibrations_per_cm": [2020, 2049], "bonded_neighbours_Å": {"Ge11": "Ge27 2.40, Ge23 2.41, Ge12 2.51", "Sn15": "Ge31 2.71, Ge27 2.71, Ge16 2.77"}, "loewdin_charges_e": {"Ge11": 0.2, "Sn15": 0.08, "mean of all atoms": 0.03}, "gap_eV": {"r²SCAN+rVV10": 0.89, "HSE06-D3(BJ)": 1.24}, "band_edges_from_the_vacuum_eV": {"r²SCAN+rVV10": {"highest_filled": -5.06, "lowest_empty": -4.18}, "HSE06-D3(BJ)": {"highest_filled": -5.2, "lowest_empty": -3.97}}, "dipole_e_Å": 0.15}, {"state": "the leaving gas", "is": "a molecule of HBr", "lengths_Å": {"H159–Br160": 1.42}, "stiff_vibrations_per_cm": [2637], "bonded_neighbours_Å": {"H159": "Br160 1.42", "Br160": "H159 1.42"}, "loewdin_charges_e": {"H159": 0.22, "Br160": -0.14, "mean of all atoms": 0.04}, "homo_lumo_gap_eV": {"r²SCAN+rVV10": 6.8, "HSE06-D3(BJ)": 7.32}}]}, "structures": {"about": "Positions in Å of the reacting groups and the atoms that hold them, with the vacuum along +z. The slab is periodic in its plane, so two bonded atoms may be printed a cell apart. The minima and saddles are r²SCAN+rVV10's.", "the path's start": "Ge11 8.76 7.95 15.34; Ge12 11.25 7.99 15.34; Sn15 8.77 12.00 15.46; Ge16 11.43 12.00 15.39; Ge23 8.12 5.98 14.06; Ge27 8.08 9.90 14.07; Ge31 8.08 14.10 14.07; H159 8.21 7.96 16.78; Br160 7.91 12.00 17.82", "the path's end": "Ge11 8.76 7.96 15.29; Ge12 11.27 8.00 15.33; Sn15 8.70 11.98 15.60; Ge16 11.41 12.00 15.40; Ge23 8.10 5.97 14.06; Ge27 8.09 9.95 14.05; Ge31 8.08 14.05 14.08; H159 7.52 8.70 16.89; Br160 6.58 9.45 17.79"}, "run_times": ["relaxations with the learned potential PET-MAD and D3(BJ) (160 atoms): 38 s on 8 vCPUs (AMD EPYC).", "search for the step's paths with the learned potential PET-MAD and D3(BJ) (160 atoms): 673 s on 16 vCPUs (Intel Xeon).", "r²SCAN+rVV10 relaxation in our DFT code, with the learned potential PET-MAD choosing the steps, 7 runs (158 to 160 atoms): 190 to 1,274 s each on 16 vCPUs (AMD EPYC, Intel Xeon).", "r²SCAN+rVV10 single point in our DFT code, with a search for lower electronic states, 8 runs (158 to 160 atoms): 260 to 1,437 s each on 16 vCPUs (AMD EPYC, Intel Xeon).", "r²SCAN+rVV10 search for saddles and their ends in our DFT code, with the learned potential PET-MAD choosing the steps (160 atoms): 25,603 s on 16 vCPUs (Intel Xeon).", "r²SCAN+rVV10 relaxation of a molecule in our DFT code, with the learned potential PET-MAD choosing the steps (2 atoms): 12 s on 8 vCPUs (AMD EPYC).", "r²SCAN+rVV10 single point of a molecule in our DFT code, with a search for lower electronic states (2 atoms): 15 s on 8 vCPUs (AMD EPYC).", "rev-vdW-DF2 single point of a molecule in our DFT code, with a search for lower electronic states (2 atoms): 14 s on 8 vCPUs (AMD EPYC).", "RPBE single point of a molecule in our DFT code, with a search for lower electronic states (2 atoms): 8 s on 8 vCPUs (AMD EPYC).", "HSE06-D3(BJ) single point of a molecule in our DFT code, with a search for lower electronic states (2 atoms): 15 s on 8 vCPUs (AMD EPYC).", "rev-vdW-DF2 single point in our DFT code, with a search for lower electronic states (160 atoms): 353 s on 16 vCPUs (Intel Xeon).", "RPBE single point in our DFT code, with a search for lower electronic states (160 atoms): 165 s on 16 vCPUs (AMD EPYC).", "HSE06-D3(BJ) single point in our DFT code, with a search for lower electronic states (160 atoms): 37 s on one H100.", "rev-vdW-DF2 single points on 2 structures in our DFT code, with a search for lower electronic states (160 atoms): 1,855 s on 16 vCPUs (Intel Xeon).", "RPBE single points on 2 structures in our DFT code, with a search for lower electronic states (160 atoms): 680 s on 16 vCPUs (Intel Xeon).", "HSE06-D3(BJ) single points on 2 structures in our DFT code, with a search for lower electronic states (160 atoms): 79 s on one H100.", "r²SCAN+rVV10 force constants by finite differences in our DFT code, 3 runs (158 to 160 atoms): 1,876 to 11,802 s each on 16 vCPUs (Intel Xeon).", "r²SCAN+rVV10 force constants by finite differences in our DFT code (2 atoms): 28 s on 8 vCPUs (AMD EPYC).", "single points of a molecule or a capped cluster in HSE06-D3(BJ), ωB97M-V, r²SCAN+rVV10, in a triple-zeta basis, in our DFT code (25 atoms): 55 s on 16 vCPUs (Intel Xeon Platinum 8488C).", "single points of a molecule or a capped cluster in HSE06-D3(BJ), ωB97M-V, r²SCAN+rVV10, in a triple-zeta basis, in our DFT code, 2 runs (2 to 23 atoms): 4 to 62 s each on 8 vCPUs (AMD EPYC 9755, Intel Xeon)."]}